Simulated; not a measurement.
{"step": "RhCl3* → RhCl2* + Cl*", "face": "MnP-type RhSi(011)", "about": "Part of a network of reactions for the thermal atomic layer deposition of RhSi on itself. The slab was cut from the crystal at rev-vdW-DF2's lattice (a = 5.570, b = 3.107, c = 6.393 Å), and is 7.0 Å thick, with its lowest 50% of atoms held and Si outermost. In rev-vdW-DF2 it had the lowest surface energy of 38 endings of 9 low-index faces that aren't polar, each in its smallest cell, at chemical potentials midway between those of the film's equilibria with its two neighbouring solids. In rev-vdW-DF2's tests of this slab with Cl, CO and an adatom, a finer k-mesh than the energies' moved an energy of adsorption by up to 0.02 eV (1.2%), and more held layers by 0.05 eV (3.8%), where the percentages are of those energies' mean size. The film is taken to be this form of the crystal, though it may grow in another, or be amorphous.", "method": "Plane-wave PAW DFT in our DFT code. rev-vdW-DF2 made the structures and vibrations, from starts that learned potentials proposed, and r²SCAN+rVV10, optB88-vdW and RPBE are single points on those structures. optB88-vdW is close kin to rev-vdW-DF2, so their agreement shows little, and RPBE has no dispersion, so it binds large fragments too weakly. A star marks what is adsorbed. Each fragment is alone in its cell on a clean face, where a film that grows is crowded and rough. Energies are electronic, with no zero-point energy unless they say so. The slab is Rh48Si48, with its lowest 48 atoms held, in a cell of 1.58 nm² by 22.5 Å, with a dipole correction. Its k-mesh is 2×2 shifted for structures and 2×2 shifted for energies, which are extrapolated from a Gaussian smearing of 0.2 eV. Each energy had a search for lower electronic states. rev-vdW-DF2's also tested for a magnet, and the other methods have spin only where it found one. Wavenumbers are with the slab held still, so by the reduced mass the stretch of a bond to one of its atoms is too low, by up to about half where that atom is much the lighter. Reactants and products are each at their lowest found, and apart, from runs that aren't among those timed here. For a metal complex that any cycle doses, a whole silane, H2, O2, O3 and N2O, that is only among the forms in which it lands from the gas. Free molecules and solids were relaxed in rev-vdW-DF2 too, in cells and meshes of their own, and each method has one cutoff for them and the slab. Atoms count as bonded within 1.22 times the sum of their covalent radii plus 0.1 Å, and hollows of different stacking aren't told apart.", "search": "The learned potential PET-MAD began 18 scans and 40 guesses with the bonds half made, and refined the lowest, which it also tried at 24 other places. Another learned potential climbed from 32 copies of the lowest tops. DFT tried 2 of the lowest paths, and a lower one may exist. Moves between sites and conformers are taken to be faster than the step. One calculator jumped between all these structures, which is the likely cause of any warning on its trajectory's energy.", "known_errors": ["Against 15 barriers of small molecules on Ru, Rh, Ir and NiAl, derived from measurements (three are those of functionals that match molecular beams, one of them RPBE), the mean absolute error was 0.41 eV (46% of the mean size) in rev-vdW-DF2, 0.50 (55%) in r²SCAN+rVV10, 0.35 (39%) in optB88-vdW and 0.16 (18%) in RPBE. On average rev-vdW-DF2 put the 7 from the gas 0.56 eV (77%) too low, the 5 splittings on the surface 0.29 eV (31%) too low and the 3 recombinations 0.28 eV (22%) too high. In rev-vdW-DF2, 29 differences between them of over 0.2 eV (0.87 on average) were 58% off, and 86% had the right sign. So rev-vdW-DF2 missed our pass mark (0.2 eV and 25%, with differences under 50% off and 85% right in sign). RPBE met it. Trends between faces are barely tested. No measured case had a halogen, a precursor or a large ligand, or was on Mo or a silicide.", "In all 26 whole reactions that were checked against tabulated enthalpies (of metal halides, carbonyls and RuO₄), all four methods put the way from the gaseous precursor to the film too far uphill, by a mean 1.6 to 1.9 eV a molecule (47% to 57% of the mean size). Their spread doesn't show this error, and how it's shared among the steps is unknown.", "A random 162 steps were searched again on PET-MAD alone, about three times as hard and from another seed. In rev-vdW-DF2 its top was over 0.1 eV lower (about 14% of a typical barrier) in 24, and that much higher in 11. Only 10 of the lower ones were converged saddles that lead to the products, and those were at most 0.5 eV lower.", "As a test of the program alone, VASP made r²SCAN+rVV10 single points on the same structures for 1099 steps of smaller fragments without spin. Its barriers differed from our DFT code's by a mean 0.004 eV (0.6% of their mean size), and by at most 0.03."], "outcome": "The top is a saddle that was converged on DFT's forces, with a negative curvature along its mode. DFT relaxations from its two sides gave the structures before and after it. Those could stop at 0.05 eV/Å, so either may be a shelf and no true minimum.", "top_above_the_reactants_eV": {"r²SCAN+rVV10": 0.46, "optB88-vdW": 0.39, "RPBE": 0.5}, "top_above_the_free_molecule_eV": {"rev-vdW-DF2": -4.41, "r²SCAN+rVV10": -4.51, "optB88-vdW": -4.44, "RPBE": -2.88, "range": "1.63 eV, 40% of their mean size (0.10 eV without RPBE)", "signs": "agree"}, "reaction_energy_eV": {"rev-vdW-DF2": -0.86, "r²SCAN+rVV10": -0.88, "optB88-vdW": -0.82, "RPBE": -0.81, "range": "0.07 eV, 8% of their mean size (0.06 eV without RPBE)", "signs": "agree"}, "rates": {"about": "By transition-state theory, at kT/h over the highest in free energy of the top and the two sides, with no tunnelling, diffusion or count of equivalent paths. Where two fragments meet, a constant is per site, and is to be multiplied by both coverages. The adsorbate's atoms vibrate harmonically on a rigid slab, with imaginary modes and those under 50 cm⁻¹ raised to that, which understates the entropy of what is loosely bound.", "°C": [200, 300, 400], "forward": {"rev-vdW-DF2_zero_point_change_to_the_top_eV": -0.01, "rev-vdW-DF2_prefactor_over_the_top_at_300_°C_per_s": "6.0e+12", "log10_rate_constant_per_s": {"rev-vdW-DF2": [8.8, 9.6, 10.1], "r²SCAN+rVV10": [8.0, 8.9, 9.5], "optB88-vdW": [8.7, 9.5, 10.0], "RPBE": [7.6, 8.5, 9.2], "range": [1.2, 1.1, 0.9], "range_without_RPBE": [0.8, 0.7, 0.6]}}, "backward": {"rev-vdW-DF2_zero_point_change_to_the_top_eV": -0.01, "rev-vdW-DF2_prefactor_over_the_top_at_300_°C_per_s": "4.3e+12", "log10_rate_constant_per_s": {"rev-vdW-DF2": [-0.4, 1.9, 3.5], "r²SCAN+rVV10": [-1.5, 1.0, 2.8], "optB88-vdW": [-0.1, 2.1, 3.7], "RPBE": [-1.2, 1.3, 3.0], "range": [1.4, 1.1, 0.9], "range_without_RPBE": [1.4, 1.1, 0.9]}}, "from_the_gas": {"about": "Of an ideal gas that is trapped at every collision, and then either leaves or takes this step, on 15 sites a nm².", "collisions_per_site_and_s_at_10_Pa": [5600.0, 5100.0, 4700.0], "log10_chance_per_collision": {"rev-vdW-DF2": [0.0, 0.0, 0.0], "r²SCAN+rVV10": [0.0, 0.0, 0.0], "optB88-vdW": [0.0, 0.0, 0.0], "RPBE": [0.0, 0.0, 0.0], "range": [0.0, 0.0, 0.0], "range_without_RPBE": [0.0, 0.0, 0.0]}}}, "in_rev-vdW-DF2": {"apart": {"RhCl3*": "Rh to 2 Rh and 2 Si; Cl to 1 Rh (×2); Cl to 1 Si", "RhCl2*": "Rh to 4 Rh and 2 Si; Cl to 1 Rh (×2)", "Cl*": "Cl to 1 Si"}, "along_the_path": {"before": {"eV_against_the_top_on_the_structures_mesh": -0.39, "parting_Rh1–Cl3_Å": 2.74, "bonded": "Rh to 2 Rh and 2 Si; Cl to 1 Rh (×2); Cl to 1 Si"}, "top": {"eV_against_the_top_on_the_structures_mesh": 0.0, "parting_Rh1–Cl3_Å": 4.15, "bonded": "Rh to 2 Rh and 2 Si; Cl to 1 Rh (×2); Cl to 2 Rh and 1 Si"}, "after": {"eV_against_the_top_on_the_structures_mesh": -0.04, "parting_Rh1–Cl3_Å": 4.58, "bonded": "Rh to 2 Rh and 2 Si; Cl to 1 Rh (×2); Cl to 2 Rh"}}, "at_the_top": {"bonds_to_the_slab_Å": {"Rh1–Si(s)": [2.31, 2.43], "Rh1–Rh(s)": [2.74, 2.98], "Cl2–Rh(s)": [2.71], "Cl3–Rh(s)": [2.51, 2.75], "Cl3–Si(s)": [2.67], "Cl4–Rh(s)": [2.8]}, "own_bonds_Å": {"Rh1–Cl2": 2.31, "Rh1–Cl4": 2.35}, "bader_charge_e": -1.47, "bader_charges_e": {"Rh1": -0.09, "Cl2": -0.45, "Cl3": -0.47, "Cl4": -0.46}, "work_function_eV": {"clean": 4.84, "with_it": 5.27}, "d_band_centre_of_the_bonded_atoms_when_clean_eV": -2.07, "largest_move_of_a_slab_atom_Å": 0.24, "wavenumbers_cm-1": "61i 61 67 69 82 109 132 133 187 210 275 300", "structure_Å": "Rh1 0.00 0.00 1.67; Cl2 1.92 -1.26 1.91; Cl3 -0.60 4.10 1.47; Cl4 -2.11 0.87 2.20; Rh(s) 0.86 -0.16 -0.93; Rh(s) -1.78 0.84 -0.58; Si(s) -1.05 -1.36 0.12; Si(s) 0.26 1.92 0.20; Rh(s) 2.94 -2.11 -0.45; Rh(s) 0.50 4.27 -0.78; Rh(s) -2.11 5.30 -0.49"}}, "doubts": ["Some of these results are doubtful; see the notes after them."], "notes_on_the_results": {"doubts": ["On PET-MAD the molecule broke as it landed in 79 of 112 tries, so it probably also has a faster way to split than this one."]}, "run_times": ["a search for a fragment's poses with the learned potential PET-MAD (100 atoms): 780 s on 16 vCPUs (AMD EPYC).", "a search for a step's saddles with the learned potential PET-MAD (100 atoms): 671 s on 16 vCPUs (AMD EPYC).", "rev-vdW-DF2 search for a saddle and its ends in our DFT code, with the learned potential PET-MAD choosing the steps (100 atoms): 2,089 s on 16 vCPUs (AMD EPYC).", "rev-vdW-DF2 relaxation of a slab in our DFT code (96 atoms): 34 s on 16 vCPUs (AMD EPYC).", "rev-vdW-DF2 single point on a slab in our DFT code, with a search for lower electronic states, 3 runs (96 to 100 atoms): 20 to 224 s each on 16 vCPUs (AMD EPYC).", "r²SCAN+rVV10 single point on a slab in our DFT code, with a search for lower electronic states, 2 runs (96 to 100 atoms): 98 to 111 s each on 16 vCPUs (AMD EPYC).", "optB88-vdW single point on a slab in our DFT code, with a search for lower electronic states, 2 runs (96 to 100 atoms): 34 to 40 s each on 16 vCPUs (AMD EPYC).", "RPBE single point on a slab in our DFT code, with a search for lower electronic states, 2 runs (96 to 100 atoms): 19 s each on 16 vCPUs (AMD EPYC).", "searches for saddles and their ends with a learned potential, and not DFT (100 atoms): 32 s on one shared H100.", "rev-vdW-DF2 force constants of an adsorbate by finite differences in our DFT code (100 atoms): 329 s on 16 vCPUs (AMD EPYC)."]}